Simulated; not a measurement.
{"formula": "Na3MoCl6", "space_group": "P-31c", "property": "magnetic ordering temperature, exchange couplings and magnons", "method": {"name": "r²SCAN+U+rVV10 (U = 2.7 eV on Mo) fit to collinear orders' energies, with a classical Monte Carlo", "program": "The DFT code and UppASD 6.0.2", "known_error": "On oxides and fluorides with a U it was mostly too low, and came within a quarter of the measured ordering temperature for 7 of 9 in our first test but only 1 of 11 in a second, where it gave 0.1 to 2 times the measured one, and it was far too high for a ferromagnetic iodide."}, "notes": ["These values belong to the calculated collinear order, which may well not be the real one, and another order would have others.", "The couplings are from the energies of collinear orders, with the relaxed crystal held. 9 runs were made, in cells of up to 40 atoms. The k-meshes have 12 to 32 points.", "The model leaves out anisotropy, which can hold a collinear order against a small gain.", "The Curie–Weiss temperature is much rougher than an ordering temperature, and can have the wrong sign where couplings compete.", "A coupling's neighbours are the number of such pairs that an atom of its first site has, on average.", "With the same couplings, quantum spins S would have mean-field and Curie–Weiss temperatures (S + 1)/S times as large as these classical ones.", "With a U the couplings and magnons may still be too strong. Classical spins order too low, which can hide that in the temperature.", "The remaining notes are on the crystal's structure and ground state.", "r²SCAN+U+rVV10 can choose the wrong magnetic order, or give one to a crystal that really has none."], "caution": "Some of these results are doubtful; see the notes after them.", "structure": {"cell": {"a": 6.79, "c": 12.215}, "sites": [["Na", "2a", 0, 0, 0.25], ["Na", "4f", "1/3", "2/3", 0.5377], ["Mo", "2c", "1/3", "2/3", 0.25], ["Cl", "12i", 0.0464, 0.3658, 0.1298]], "relaxed_in": "r²SCAN+U+rVV10 (U = 2.7 eV on Mo)", "starting_structure": "a measured one from the Crystallography Open Database"}, "values": {"curie_temperature_K": null, "mean_field_temperature_K": null, "curie_weiss_temperature_K": -0.26, "model_keeps_the_order": false, "magnon_bandwidth_meV": null, "mean_spins_with_what_they_induce_μB": {"Mo": 3.0}, "chief_couplings": [{"pair": "Mo–Mo", "distance_Å": 6.79, "neighbours": 6, "J_meV": -0.03}, {"pair": "Mo–Mo", "distance_Å": 7.26, "neighbours": 6, "J_meV": 0.02}]}, "ground_state": {"method": "r²SCAN+U+rVV10", "program": "dft", "energy_above_hull_meV_per_atom": 0, "magnetic_order": "ferromagnetic", "kind_of_order_is_decided_in_this_method": false}, "notes_on_the_results": {"notes": ["They are fitted to E = −Σ J e·e over pairs of unit vectors, so a positive J favours parallel spins. There are 2 couplings, out to 7.3 Å, which take in those of longer bonds. The fit misses the energies by 0.00 meV per spin, where those energies span 0.18 meV per spin. One of the orders lies 0.08 meV per spin below the calculated order.", "All of one atom's couplings add up to: Mo −0.07 meV.", "Cooled in UppASD, the model ends in a spiral with a period of about 12 Å, 0.08 meV per spin below this order. In that state the Mo–Mo pairs at 6.79 Å that are parallel in this order have a mean cosine of −0.44, and the Mo–Mo pairs at 7.26 Å that are parallel in this order have a mean cosine of +0.20.", "In a classical Monte Carlo (UppASD) the cooled state orders at 0.11 K, against 0.36 K in mean field. Since that state isn't the collinear order that was calculated, neither of its temperatures is given as a value.", "The remaining notes are on the crystal's structure and ground state.", "The magnetic order is undecided, since the lowest states are too close to rank with confidence.", "The gap depends on the order: in r²SCAN+U+rVV10 and on the same k-points, another state, with opposed spins and no net moment, has a gap that is 0.19 eV wider.", "The gap in r²SCAN+U+rVV10 may be too narrow, but a U on Mo or W can also open a gap in a crystal that is really a metal."]}, "run_times": {"this_property": ["r²SCAN+U+rVV10 single point, 2 runs (20 atoms, 32 k-points, spin-polarised): 20 to 27 s each on 4 vCPUs (AMD EPYC).", "r²SCAN+U+rVV10 single point, 7 runs (40 atoms, spin-polarised): from 12 s to 17 s (both of those: 12 k-points) on 16 vCPUs (AMD EPYC), summing to 98 s.", "UppASD, classical Heisenberg Monte Carlo temperature scan with the model's ground state (2 spins and 12 couplings per cell, supercells of some thousands of spins): 47 s on 16 vCPUs (AMD EPYC).", "Together these used 42 vCPU-minutes."]}}